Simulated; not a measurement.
{"formula": "ScMnFeC2", "space_group": "I-4m2", "property": "electric field gradients and quadrupole couplings", "method": {"name": "r²SCAN", "program": "dft", "known_error": "In our tests on 74 crystals, none a known magnet or with a U, 83 quadrupole couplings lay typically 10% from the measured ones, but small ones can be far off, and in four salts with nearly degenerate d orbitals Fe's Mössbauer splittings were mostly 1.6 to 3 times too large."}, "notes": ["The gradients are for atoms at rest. Vzz is the tensor's principal value of largest size. A coupling is the size of eQVzz/h, for the isotope's tabulated quadrupole moment Q (Stone, IAEA, INDC(NDS)-0833, 2021).", "The gradients are those of the magnetic state, whose order, uneven filling of the orbitals or slight distortion can give a site a gradient or an asymmetry that the structure's symmetry forbids. Where it makes a site's atoms differ, the largest is given. An NQR line leaves out the hyperfine field of that order, which would split it.", "The remaining notes are on the crystal's structure and ground state.", "r²SCAN puts the magnetic metals Cr, Fe and Co too low in energy beside many of their compounds, so one that has been made can seem unstable, most of all where that element is among its competing phases.", "r²SCAN can give a metal moments that are too large, or that the real one lacks, and can choose the wrong order."], "caution": "Some of these results are doubtful; see the notes after them.", "values": {"sites": {"Sc": {"Vzz_1e21_V_per_m2": -2.34, "asymmetry": 0.0, "Vzz_axis": "along c", "isotope": "45Sc", "quadrupole_coupling_size_MHz": 12.4, "highest_NQR_line_MHz": 2.66}, "Mn": {"Vzz_1e21_V_per_m2": 2.57, "asymmetry": 0.0, "isotope": "55Mn", "quadrupole_coupling_size_MHz": 20.5, "highest_NQR_line_MHz": 6.16}, "Fe": {"Vzz_1e21_V_per_m2": 1.91, "asymmetry": 0.0}, "C": {"Vzz_1e21_V_per_m2": 2.02, "asymmetry": 0.19}}}, "structure": {"cell": {"a": 3.325, "c": 9.222}, "sites": [["Sc", "2a", 0, 0, 0], ["Mn", "2c", 0, 0.5, 0.25], ["Fe", "2d", 0, 0.5, 0.75], ["C", "4e", 0, 0, 0.3682]], "relaxed_in": "r²SCAN", "starting_structure": "a guess, made by putting other elements into a known structure and scaling its cell"}, "ground_state": {"method": "r²SCAN", "program": "dft", "energy_above_hull_meV_per_atom": 249, "magnetic_order": "ferromagnetic"}, "notes_on_the_results": {"notes": ["At Mn, Fe and C, a coarser mesh of k-points may change the gradient by up to a quarter, or by 0.04 × 10²¹ V/m² where it is small."]}, "run_times": {"this_property": ["r²SCAN single point with electric field gradients (5 atoms, 7,776 k-points, spin-polarised): 68 s on 16 vCPUs (AMD EPYC).", "r²SCAN single point with electric field gradients (5 atoms, 4,000 k-points, spin-polarised): 2.4 min on 4 vCPUs (AMD EPYC).", "Together these used 28 vCPU-minutes."]}}